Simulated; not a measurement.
{"formula": "MgV2O6", "space_group": "C2/m", "property": "the cohesive energy", "method": {"name": "diffusion Monte Carlo on cohesion, starting from the crystal as relaxed in r²SCAN", "program": "QMCPACK 4.4.0; Quantum ESPRESSO 7.5", "as_run": ["QMCPACK calculated the energy by diffusion Monte Carlo, with the nodes of LDA's orbitals, for the structure that r²SCAN relaxed, and moved no atom."], "by_quantity": ["cohesive energy: diffusion Monte Carlo"], "in_general": "Fixed-node diffusion Monte Carlo on LDA's orbitals with ccECP pseudopotentials, extrapolated from two supercells and two time steps, without vibrations or spin–orbit coupling. In our tests this set-up missed twelve simple crystals' measurements without zero-point energy (Goldzak et al., 2022) by 0.05 eV per atom on average and 0.12 at most. r²SCAN's average was 0.06. This set-up missed some compounds of Ti or later groups' metals by up to 0.8. Quantum ESPRESSO gives the crystal's orbitals and size corrections, and QMCPACK its energy. The free atoms are QMCPACK's on PySCF's orbitals, or PySCF's alone for H, Li, Be, Na and Mg. Our own scripts extrapolate the energies.", "caveats": ["In our tests, compounds of V, Cr and Fe were bound too weakly, by up to 2.4 eV for each such atom, so the cohesive energy of MgV₂O₆ may be up to 0.53 eV per atom too low, beyond its error.", "The error is that of the walks' statistics and of the extrapolation from two supercells to an endless crystal, with an allowance for the fixed nodes and the pseudopotentials. That allowance, 0.06 eV per atom, mostly cancels between two forms of one formula. But a run scatters by about 0.02, or about its statistical error where that is larger, and such scatter doesn't cancel."]}, "notes": ["QMCPACK calculated the energy by diffusion Monte Carlo, with the nodes of LDA's orbitals, for the structure that r²SCAN relaxed, and moved no atom.", "The error is that of the walks' statistics and of the extrapolation from two supercells to an endless crystal, with an allowance for the fixed nodes and the pseudopotentials. That allowance, 0.06 eV per atom, mostly cancels between two forms of one formula. But a run scatters by about 0.02, or about its statistical error where that is larger, and such scatter doesn't cancel. The statistical error is a chosen aim, which longer walks would lower."], "caution": "Some of these results are doubtful; see the notes after them.", "structure": {"cell": {"a": 9.327, "b": 3.439, "c": 6.784, "beta": 111.58}, "sites": [["Mg", "2a", 0, 0, 0], ["V", "4i", 0.1952, 0, 0.6596], ["O", "4i", 0.0416, 0, 0.7267], ["O", "4i", 0.3085, 0, 0.4364], ["O", "4i", 0.3488, 0, 0.8853]], "relaxed_in": "r²SCAN", "starting_structure": "a measured one from the Crystallography Open Database"}, "values": {"cohesive_energy_by_diffusion_Monte_Carlo_in_eV_per_atom": 5.51, "correction_by_diffusion_Monte_Carlo_to_the_cohesive_energy_in_eV_per_atom": null}, "notes_on_the_results": {"notes": ["Cohesive energy by diffusion Monte Carlo: 5.51 ± 0.09 eV per atom, from free atoms with the same pseudopotentials, without zero-point motion.", "r²SCAN itself gives 5.78 eV per atom. The difference, −0.27, doesn't count as a correction, since this set-up may have a larger error for such a compound.", "The walks were in supercells of 18 and 54 atoms at a time step of 0.025 Ha⁻¹, and in the smaller at 0.05 too. Their cohesive energies were first corrected in LDA, by −0.005 and +0.000 eV per atom for their k-points, and by −0.425 and −0.142 for their size, after Kwee, Zhang and Krakauer (2008). The extrapolation to an endless crystal then changes the larger's by +0.039, and that to no time step by −0.052. The walks' statistics alone give an error of 0.040. In our tests, compounds of V, Cr and Fe were bound too weakly, by up to 2.4 eV for each such atom, so the cohesive energy of MgV₂O₆ may be up to 0.53 eV per atom too low, beyond its error."], "on_the_method": {"uncertainty_of_the_calculation": {"cohesive energy": "0.09 eV per atom"}}}, "run_times": {"this_calculation": ["Quantum ESPRESSO, LDA ground states without and with the KZK finite-size correction (9 atoms, 144 k-points, 660 Ry cutoff): 19 min on 16 vCPUs (AMD EPYC)."]}}